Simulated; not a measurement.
{"formula": "Ba2BiScO6", "space_group": "Fm-3m", "property": "lattice thermal conductivity", "of": {"temperature_K": 300}, "method": {"name": "the phonons' Boltzmann equation by relaxation times, with three-phonon and isotope scattering, and wave-like tunnelling between branches, on forces from r²SCAN", "program": "The DFT code and phono3py 4.13, with our own scripts for the force constants", "known_error": "In our tests near 300 K, some in PBEsol, crystals that were too anharmonic for this method or had imaginary modes came out at 0.3 to 4 times the measured value."}, "notes": ["The crystal is taken as perfectly ordered, and any mixing of its elements on one kind of site, as in a solid solution, would usually lower the conductivity, and greatly if their masses differ widely.", "The vibrations are calculated without spin–orbit coupling, which can shift them with such heavy atoms.", "The remaining notes are on the crystal's structure and ground state.", "The gap in r²SCAN is typically 20 to 30% too narrow, by our tests."], "caution": "Some of these results are doubtful; see the notes after them.", "values": {"conductivity_W_per_m_K": null}, "structure": {"cell": {"a": 8.383}, "sites": [["Ba", "8c", 0.25, 0.25, 0.25], ["Bi", "4a", 0, 0, 0], ["Sc", "4b", 0.5, 0.5, 0.5], ["O", "24e", 0.2499, 0, 0]], "relaxed_in": "r²SCAN", "starting_structure": "a calculated one, made by putting other elements into a structure from the Materials Project or the Crystallography Open Database and relaxing it with the learned potential PET-OMat"}, "ground_state": {"method": "r²SCAN", "program": "dft", "energy_above_hull_meV_per_atom": 0, "magnetic_order": "none"}, "notes_on_the_results": {"notes": ["The conductivity isn't settled, since the fitted force constants give imaginary phonons, among them one of 16i cm⁻¹ at Γ, with 100% of its kinetic energy on O, so the crystal may be unstable at 0 K in this method, though the error from the fit or the k-points can be as large in a soft mode.", "With the imaginary modes simply left out, phono3py gives 4.1 W/(m K) at 300 K, as a mean over directions. That is by relaxation times and tunnelling, and without four-phonon scattering. It may be far off, and counts as no value. In our test in DFT, five real crystals with modes of up to 110i cm⁻¹ came out at 0.3 to 1.9 times their measured conductivities.", "A separate calculation of its harmonic spectrum, by frozen waves, found no imaginary mode at its own wavevectors.", "The remaining notes are on the crystal's structure and ground state.", "The crystal's relaxation began in space group R-3 with 10 atoms in the primitive cell, and ended within 0.03 Å of the higher symmetry of space group Fm-3m."]}, "run_times": {"this_property": ["Drawing of randomly displaced supercells: 1 s on 4 vCPUs (AMD EPYC).", "r²SCAN single point, 46 runs: from 9 s (40 atoms, 4 k-points) to 23 s (40 atoms, 2×2×2 k-mesh) on 4 vCPUs (AMD EPYC), summing to 12 min.", "r²SCAN single point, 10 runs (50 atoms): from 8 s (2×2×2 k-mesh) to 13 s (12 k-points) on 16 vCPUs (AMD EPYC), summing to 1.7 min.", "r²SCAN DFPT permittivity and Born charges with their ground state (10 atoms, 5×5×5 k-mesh, further k-points of its own for the field's response): 14 s on 16 vCPUs (AMD EPYC).", "phono3py, harmonic phonons, after a fit of force constants to given forces (10 atoms, 729 q-points): 10 s on 16 vCPUs (AMD EPYC).", "phono3py, phonon Boltzmann transport by relaxation times with three-phonon scattering, after a fit of force constants to given forces (10 atoms, 729 q-points): 19 s on 16 vCPUs (AMD EPYC).", "Together these used 85 vCPU-minutes."]}}